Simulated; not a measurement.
{"property": "binding of a point defect to a dislocation", "host": "AlN", "host_structure": "wurtzite", "dislocation": "threading screw (c-type) dislocation", "burgers_vector": "[0001], 4.98 Å long", "line": "[0001]", "form": "a bonding from a further search", "defect": "C in place of Al", "series": ["Substitutes for Al, and its vacancy, at the threading screw (c-type) dislocation in AlN, by defect", "C in place of Al at the dislocations of AlN, by dislocation"], "definition": "The defect's energy in the perfect crystal less that at its best place found at the core, each over the same cell without it, so that a positive value means attraction. The defect is defined by the atoms added and removed, and may take any shape. The main value has the Fermi level at the middle of each method's own gap, and on each side the charge that HSE06 makes stable there, among those found. The cores' own bands keep their filling.", "cell": "A periodic cell of 672 atoms, 10.0 Å long along the line, has two straight dislocations of opposite sign. Each lies 19 Å from the nearest other, and the cell was strained to cancel its mean stress, except along the line. One dislocation takes the defect.", "method": "Plane-wave PAW DFT in our DFT code, at 0 K, with no vibrations or spin–orbit coupling. Every run has a cutoff of 330 eV (the middle of its fade, and below the program's default for many elements) and Gaussian smearing of 0.01 eV. r²SCAN relaxed the structures, at its own lattice. The values in HSE06 and a dielectric-dependent r²SCAN hybrid (23.6% exact exchange, which is 1/ε∞ in r²SCAN) are single points on those. Each supercell's energy follows our DFT code's search for lower electronic states, magnetic ones included. The reference is a perfect supercell of 672 atoms with the same length along the line. Forces are under 0.02 eV/Å, at the k-point (¼, ¼, ¼). Charged cells have Kumagai and Oba's correction, with r²SCAN's static permittivity (a mean of 8.2), and the two cells are aligned by the potential at the atoms farthest from the cores. A charge counts only where our own test finds its carriers bound to the defect, and not spread through the cell or along a core. A carrier that only a hybrid's own relaxation would trap is missed.", "search": "At the core the learned potential PET-MAD made 62 relaxations, from unlike sites and from random leaps. At each charge of the main search another learned potential relaxed 42 starts. DFT relaxed 12 structures: the lowest of those and some sites picked for their strain or bonding, and at other charges its own lowest. The perfect crystal was searched likewise, with 21 in DFT.", "known_errors": "This kind of calculation missed its small check against measurements. In Si, r²SCAN binds neutral O 44% and neutral B 90% more strongly than measured, and neutral Au 53% more weakly, though measurements average over sites. A weaker check of sites, mostly against images of nitride alloys, passed with 9 of 10: in eight cases in GaN, AlN and diamond (four from one experiment) r²SCAN puts the solute on the observed side of the core, as its size alone would, and in GaN it picks the dislocation that gathers more Al, but not the one that gathers more Mg. Binding energies in other hosts, and the charge levels, are unchecked. In 15 repeats, a cell with 1.8 times the atoms changed r²SCAN's binding by 0.025 eV (3%) on average, and by up to 0.08 eV (20%) for a charged dopant in GaAs. In 5, a longer line changed it by 0.016 eV (1%) on average. In 29 random cases, two searches from different seeds, one twice as wide and neither with exchanges of atoms, gave main values within 0.05 eV in 25. For a vacancy and an interstitial in SiC they differed by 0.6 and 0.7 eV (19 and 66%). In 6 cases the energy at some charge differed by over 0.1 eV, so the other charges and the levels are less sure. On 67 bindings in 14 semiconductors, r²SCAN in VASP differed by 0.024 eV (2%) on average, and at most by 0.18 eV (43%), for Cu in InP. That leaves out five in which VASP ended in another spin state, and those in which it gave no value. In 58 tests of r²SCAN, PBEsol and RPBE on small cells, these settings gave forces within 0.5% of those at 600 eV with the default cores.", "charge": {"at_the_core": 1, "in_the_perfect_crystal": 1}, "binding_energy_eV": {"r²SCAN": 5.72, "HSE06": 5.7, "dielectric-dependent r²SCAN hybrid": 6.0}, "agreement": "All find attraction. They span 0.30 eV, or 5% of their mean size.", "by_charge": {"+1": {"r²SCAN at the core": "3 N at 1.32–1.39 Å, 0.0 μB", "r²SCAN in the perfect crystal": "4 N at 1.57–1.58 Å, 0.0 μB", "binding_eV": {"r²SCAN": 5.72, "HSE06": 5.7}}, "0": {"r²SCAN at the core": "3 N at 1.31–1.41 Å, 1.0 μB", "r²SCAN in the perfect crystal": "3 N at 1.48–1.50 Å, 1.0 μB", "binding_eV": {"r²SCAN": 6.21, "HSE06": 6.27}}, "−1": {"r²SCAN at the core": "2 N at 1.33 Å, 0.0 μB", "r²SCAN in the perfect crystal": "3 N at 1.58–1.59 Å, 0.0 μB", "binding_eV": {"r²SCAN": 7.03, "HSE06": 7.0}}, "−2": {"r²SCAN at the core": "not calculated", "r²SCAN in the perfect crystal": "2 N at 1.54 Å, 1.0 μB"}, "−3": {"r²SCAN at the core": "not calculated", "r²SCAN in the perfect crystal": "1 N + 1 Al at 1.30–1.88 Å, 0.0 μB"}}, "charge_levels": {"about": "Transitions between the charges that count, in eV above the perfect crystal's valence edge, so with no shallow, hydrogen-like ones. HSE06 has only the charges that r²SCAN makes stable, or nearly so, in or near its gap, at the core or in the crystal. The core's are given only within the window in which the clean core stays neutral, as judged by the clean array's bands and by opening or forming a bond to trap two carriers, with like trials of one. Here it's narrowed by a deeper trap, which separate runs found by relaxing a guest's charged form without the guest.", "r²SCAN": {"crystal's_gap": 4.91, "in_the_perfect_crystal": {"+1/0": 3.25, "0/−1": 3.44, "−1/−2": 4.46, "−2/−3": 4.5}, "window": [1.14, 3.24], "at_the_core": {"+1/−1": 2.69}, "binding_eV_with_the_Fermi_level_at_the_window's_ends": [5.72, 6.82]}, "HSE06": {"crystal's_gap": 5.59, "in_the_perfect_crystal": {"+1/0": 3.95, "0/−1": 3.99, "−1/−3": 5.12}, "window": [1.78, 3.77], "at_the_core": {"+1/−1": 3.32}, "binding_eV_with_the_Fermi_level_at_the_window's_ends": [5.7, 6.6]}}, "by_place": {"about": "r²SCAN's binding at each unlike place that it relaxed, with the charge +1 there and in the perfect crystal.", "columns": ["x from the core's middle (Å)", "y", "the clean site's volume (% over the crystal's)", "nearest atoms", "binding (eV)"], "rows": [[0.7, -0.8, 11.7, "3 N at 1.32–1.39 Å", 5.72], [-2.2, 1.4, -10.1, "3 N at 1.31–1.35 Å", 4.26], [1.9, -2.4, 18.8, "3 N at 1.33–1.48 Å", 2.87], [9.3, 9.9, 0.1, "4 N at 1.56–1.61 Å", 0.02, "between the dislocations"]]}, "structures_in_r²SCAN": {"about": "Of the main states. Atoms are given in Å from the guest, with z along the line, and at the core y normal to {1-100}. The crystal's nearest neighbours are 1.89 Å apart. A Löwdin charge depends on its basis, and suits only a comparison of the two places.", "clean_core": {"period_ang": 9.96, "in_9.96_ang_of_line": {"rings_of_3_4_5_or_7_atoms": {"4": 4}, "atoms_without_their_four_usual_neighbours": {"Al bonded to 3 N": 4, "N bonded to 3 Al": 4}}, "shortest_and_longest_bonds_ang": {"Al–N": [1.75, 2.12]}, "least_and_greatest_bond_angle_deg": [82, 162]}, "at_the_core": {"ang_from_the_core's_middle": 1.1, "clean_site's_Voronoi_volume_percent_over_the_crystal's": 11.7, "clean_site's_neighbours": {"N": 3}, "electron's_potential_energy_at_the_clean_site_over_the_far_atoms'_eV": -0.26, "nearest_atoms": "3 N at 1.32–1.39 Å", "ang_off_its_site": 0.41, "host_atoms_that_moved_over_0.3_bonds": 1, "Lowdin_charge_e": 0.45, "moment_added_to_the_cell_muB": 0.0, "charge_correction_eV": 0.06, "atoms": ["C 0.00 0.00 0.00", "N -0.26 1.27 -0.24", "N -0.50 -0.51 1.16", "N 0.81 -0.80 -0.79", "Al 1.18 -1.34 1.66", "Al 2.52 -0.04 -0.18", "Al -2.27 -1.13 0.68", "Al 0.88 2.52 0.59", "Al -0.54 1.96 -1.90", "N 2.50 -0.07 1.65", "Al 0.80 -2.77 -0.92", "N 2.48 1.77 -0.33", "Al -0.75 -0.69 3.05", "N 0.94 -3.01 0.93"]}, "in_the_perfect_crystal": {"nearest_atoms": "4 N at 1.57–1.58 Å", "ang_off_its_site": 0.02, "host_atoms_that_moved_over_0.3_bonds": 0, "Lowdin_charge_e": 0.46, "moment_added_to_the_cell_muB": 0.0, "charge_correction_eV": 0.06, "atoms": ["C 0.00 0.00 0.00", "N 0.00 0.00 1.57", "N 0.00 1.49 -0.52", "N -1.29 -0.74 -0.52", "N 1.29 -0.74 -0.52", "Al 0.00 1.79 2.40", "Al -1.55 -0.90 2.40", "Al 1.55 -0.90 2.40", "Al 0.00 1.73 -2.50", "Al -1.50 -0.87 -2.50", "Al 1.50 -0.87 -2.50", "Al -1.56 2.63 -0.01", "Al 1.56 2.63 -0.01", "Al -1.49 -2.66 -0.01", "Al -3.05 0.04 -0.01", "Al 1.49 -2.66 -0.01", "Al 3.06 0.04 -0.01", "N 0.00 0.00 -3.16"]}}, "run_times": ["r²SCAN relaxation of the host alone in the dipole's cell, with a search for lower electronic states, in our DFT code (672 atoms): 553 s on 16 vCPUs (AMD EPYC).", "a search of a defect's sites and shapes, with the learned potential PET-MAD, 2 runs (672 atoms): 214 to 1,350 s each on 16 vCPUs (AMD EPYC).", "r²SCAN relaxation of the defect in the dipole's cell, with a search for lower electronic states, in our DFT code, 12 runs (672 atoms): 22 to 71 s each on one H100.", "relaxations with a learned potential, and not DFT, 9 runs (672 atoms): 6 to 27 s each on one shared H100.", "r²SCAN relaxation of the host after the guest has left, in the dipole's cell, with a search for lower electronic states, in our DFT code, 5 runs (672 atoms): 24 to 28 s each on one H100.", "HSE06 single point of the defect in the dipole's cell, with a search for lower electronic states, in our DFT code, 3 runs (672 atoms): 38 to 41 s each on one H100.", "HSE06 single point of the host alone in the dipole's cell, with a search for lower electronic states, in our DFT code (672 atoms): 37 s on one H200.", "r²SCAN relaxation of carriers that the clean core traps, in the dipole's cell, with a search for lower electronic states, in our DFT code, 11 runs (672 atoms): 645 to 8,561 s each on 16 vCPUs (AMD EPYC, Intel Xeon).", "r²SCAN relaxation of the host after the guest has left, in the dipole's cell, with a search for lower electronic states, in our DFT code, 3 runs (672 atoms): 529 to 1,340 s each on 16 vCPUs (AMD EPYC, Intel Xeon).", "HSE06 single point of carriers that the clean core traps, in the dipole's cell, with a search for lower electronic states, in our DFT code, 4 runs (672 atoms): 1,423 to 1,816 s each on 32 vCPUs (AMD EPYC 9755, Intel Xeon).", "dielectric-dependent r²SCAN hybrid single point of the defect in the dipole's cell, with a search for lower electronic states, in our DFT code (672 atoms): 52 s on one H100.", "dielectric-dependent r²SCAN hybrid single point of the host alone in the dipole's cell, with a search for lower electronic states, in our DFT code (672 atoms): 53 s on one H200.", "r²SCAN relaxation of the host alone in the perfect supercell, with a search for lower electronic states, in our DFT code (672 atoms): 371 s on 16 vCPUs (AMD EPYC).", "r²SCAN relaxation of the defect in the perfect supercell, with a search for lower electronic states, in our DFT code, 21 runs (672 atoms): 24 to 90 s each on one H100.", "HSE06 single point of the defect in the perfect supercell, with a search for lower electronic states, in our DFT code, 5 runs (672 atoms): 39 to 65 s each on one H100.", "HSE06 single point of the host alone in the perfect supercell, with a search for lower electronic states, in our DFT code (672 atoms): 45 s on one H200.", "dielectric-dependent r²SCAN hybrid single point of the defect in the perfect supercell, with a search for lower electronic states, in our DFT code (672 atoms): 52 s on one H100.", "dielectric-dependent r²SCAN hybrid single point of the host alone in the perfect supercell, with a search for lower electronic states, in our DFT code (672 atoms): 54 s on one H200."]}